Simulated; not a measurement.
{"series": "A metal's adatom takes a ligand from the terrace and desorbs (the metal and its face: Mo on Mo(110); the element that it takes: Cl; the atoms of that element that it already has: 1; the atoms of that element on the cell's terrace: 4)", "what_changes": "its other ligands, which are O atoms", "about": "These values are gathered from the members' own records, and the series may have further members that aren't given here. A pair of members is compared in the methods that have both. The methods disagree on it if two put it in opposite orders, each by more than any stated margin, and it's otherwise too close to tell if one is within that margin. Signs are counted likewise. A percentage is null where the mean size is within the margin. Agreement between methods doesn't show that they're right.", "quantities": [{"quantity": "the barrier to the ligand's uptake, from the lowest earlier minimum, in eV", "methods_and_checks": ["Plane-wave PAW DFT on slabs in the DFT code, with no zero-point terms. A learned potential proposed the structures, r²SCAN+rVV10 converged them, and any other method is a single point on those. This sort of step hasn't been checked against measurements. In a related check of 14 measured bonds of H, O, Cl and I atoms to metals, r²SCAN+rVV10 overbound by a mean 12% (28% in the four with a halogen), where RPBE erred by 5%. RPBE has no dispersion term, so can put a state that dispersion binds, as it does a large adsorbed molecule, far too high. The methods' agreement is therefore also counted without it. Each member's path starts from just one arrangement. So a difference of several tenths of an eV, or as much as a barrier itself, may only reflect the side from which the ligand comes, or a missed path."], "members": [{"member": "0", "note": "Its own record lists a doubt. Its path ends 0.37 eV above the lowest adsorbed product found.", "r²SCAN+rVV10": 0.29, "rev-vdW-DF2": 0.26, "RPBE": 0.3}, {"member": "1", "note": "No path was found. One of its adsorbed product's ligands still sits in a hollow of the terrace."}, {"member": "2", "note": "One of its adsorbed product's ligands still sits in a hollow of the terrace. Its path ends 0.21 eV above the lowest adsorbed product found.", "r²SCAN+rVV10": 0.66, "rev-vdW-DF2": 0.55, "RPBE": 0.58}], "agreement": {"margin": 0.03, "all methods but RPBE": {"on_each_member's_sign": {"agree": 2, "disagree": 0}, "on_each_pair's_order": {"agree": 1, "disagree": 0}}, "all methods": {"on_each_member's_sign": {"agree": 2, "disagree": 0}, "on_each_pair's_order": {"agree": 1, "disagree": 0}}, "rev-vdW-DF2 against r²SCAN+rVV10": {"on_each_member's_sign": {"agree": 2, "disagree": 0}, "on_each_pair's_order": {"agree": 1, "disagree": 0}, "mean_difference": -0.07, "mean_absolute_difference_as_percent_of_the_mean_size": 14.7, "mean_absolute_difference_in_changes_between_members_as_percent_of_their_mean_size": 21.6}, "RPBE against r²SCAN+rVV10": {"on_each_member's_sign": {"agree": 2, "disagree": 0}, "on_each_pair's_order": {"agree": 1, "disagree": 0}, "mean_difference": -0.035, "mean_absolute_difference_as_percent_of_the_mean_size": 9.5, "mean_absolute_difference_in_changes_between_members_as_percent_of_their_mean_size": 24.3}}}, {"quantity": "the reaction energy of the ligand's uptake, to the lowest adsorbed product found, in eV", "methods_and_checks": ["Plane-wave PAW DFT on slabs in the DFT code, with no zero-point terms. A learned potential proposed the structures, r²SCAN+rVV10 converged them, and any other method is a single point on those. This sort of step hasn't been checked against measurements. In a related check of 14 measured bonds of H, O, Cl and I atoms to metals, r²SCAN+rVV10 overbound by a mean 12% (28% in the four with a halogen), where RPBE erred by 5%. RPBE has no dispersion term, so can put a state that dispersion binds, as it does a large adsorbed molecule, far too high. The methods' agreement is therefore also counted without it."], "members": [{"member": "0", "note": "Its own record lists a doubt.", "r²SCAN+rVV10": -0.16, "rev-vdW-DF2": -0.23, "RPBE": -0.31}, {"member": "1", "note": "Its own record lists a doubt. One of its adsorbed product's ligands still sits in a hollow of the terrace.", "r²SCAN+rVV10": 0.5, "rev-vdW-DF2": 0.44, "RPBE": 0.34}, {"member": "2", "note": "One of its adsorbed product's ligands still sits in a hollow of the terrace.", "r²SCAN+rVV10": 0.44, "rev-vdW-DF2": 0.36, "RPBE": 0.42}], "agreement": {"margin": 0.03, "all methods but RPBE": {"on_each_member's_sign": {"agree": 3, "disagree": 0}, "on_each_pair's_order": {"agree": 3, "disagree": 0}}, "all methods": {"on_each_member's_sign": {"agree": 3, "disagree": 0}, "on_each_pair's_order": {"agree": 2, "disagree": 1}}, "rev-vdW-DF2 against r²SCAN+rVV10": {"on_each_member's_sign": {"agree": 3, "disagree": 0}, "on_each_pair's_order": {"agree": 3, "disagree": 0}, "mean_difference": -0.07, "mean_absolute_difference_as_percent_of_the_mean_size": 19.1, "mean_absolute_difference_in_changes_between_members_as_percent_of_their_mean_size": 3.0}, "RPBE against r²SCAN+rVV10": {"on_each_member's_sign": {"agree": 3, "disagree": 0}, "on_each_pair's_order": {"agree": 2, "disagree": 1}, "mean_difference": -0.11, "mean_absolute_difference_as_percent_of_the_mean_size": 30.0, "mean_absolute_difference_in_changes_between_members_as_percent_of_their_mean_size": 21.2}}}, {"quantity": "the desorption energy of the lowest adsorbed product found, in eV", "methods_and_checks": ["Plane-wave PAW DFT on slabs in the DFT code, with no zero-point terms. A learned potential proposed the structures, r²SCAN+rVV10 converged them, and any other method is a single point on those. This sort of step hasn't been checked against measurements. In a related check of 14 measured bonds of H, O, Cl and I atoms to metals, r²SCAN+rVV10 overbound by a mean 12% (28% in the four with a halogen), where RPBE erred by 5%. RPBE has no dispersion term, so can put a state that dispersion binds, as it does a large adsorbed molecule, far too high. The methods' agreement is therefore also counted without it."], "members": [{"member": "0", "note": "Its own record lists a doubt.", "r²SCAN+rVV10": 5.78, "rev-vdW-DF2": 6.14, "RPBE": 4.53}, {"member": "1", "note": "Its own record lists a doubt. One of its adsorbed product's ligands still sits in a hollow of the terrace.", "r²SCAN+rVV10": 5.43, "rev-vdW-DF2": 5.14, "RPBE": 3.17}, {"member": "2", "note": "One of its adsorbed product's ligands still sits in a hollow of the terrace.", "r²SCAN+rVV10": 5.57, "rev-vdW-DF2": 4.93, "RPBE": 2.66}], "agreement": {"margin": 0.03, "all methods but RPBE": {"on_each_member's_sign": {"agree": 3, "disagree": 0}, "on_each_pair's_order": {"agree": 2, "disagree": 1}}, "all methods": {"on_each_member's_sign": {"agree": 3, "disagree": 0}, "on_each_pair's_order": {"agree": 2, "disagree": 1}}, "rev-vdW-DF2 against r²SCAN+rVV10": {"on_each_member's_sign": {"agree": 3, "disagree": 0}, "on_each_pair's_order": {"agree": 2, "disagree": 1}, "mean_difference": -0.19, "mean_absolute_difference_as_percent_of_the_mean_size": 7.7, "mean_absolute_difference_in_changes_between_members_as_percent_of_their_mean_size": 285.7}, "RPBE against r²SCAN+rVV10": {"on_each_member's_sign": {"agree": 3, "disagree": 0}, "on_each_pair's_order": {"agree": 2, "disagree": 1}, "mean_difference": -2.14, "mean_absolute_difference_as_percent_of_the_mean_size": 38.3, "mean_absolute_difference_in_changes_between_members_as_percent_of_their_mean_size": 474.3}}}, {"quantity": "the reaction energy, to the product in the gas, in eV", "methods_and_checks": ["Plane-wave PAW DFT on slabs in the DFT code, with no zero-point terms. A learned potential proposed the structures, r²SCAN+rVV10 converged them, and any other method is a single point on those. This sort of step hasn't been checked against measurements. In a related check of 14 measured bonds of H, O, Cl and I atoms to metals, r²SCAN+rVV10 overbound by a mean 12% (28% in the four with a halogen), where RPBE erred by 5%. RPBE has no dispersion term, so can put a state that dispersion binds, as it does a large adsorbed molecule, far too high. The methods' agreement is therefore also counted without it."], "members": [{"member": "0", "note": "Its own record lists a doubt.", "r²SCAN+rVV10": 5.62, "rev-vdW-DF2": 5.91, "RPBE": 4.21}, {"member": "1", "note": "Its own record lists a doubt. One of its adsorbed product's ligands still sits in a hollow of the terrace.", "r²SCAN+rVV10": 5.92, "rev-vdW-DF2": 5.58, "RPBE": 3.51}, {"member": "2", "note": "One of its adsorbed product's ligands still sits in a hollow of the terrace.", "r²SCAN+rVV10": 6.01, "rev-vdW-DF2": 5.3, "RPBE": 3.08}], "agreement": {"margin": 0.03, "all methods but RPBE": {"on_each_member's_sign": {"agree": 3, "disagree": 0}, "on_each_pair's_order": {"agree": 0, "disagree": 3}}, "all methods": {"on_each_member's_sign": {"agree": 3, "disagree": 0}, "on_each_pair's_order": {"agree": 0, "disagree": 3}}, "rev-vdW-DF2 against r²SCAN+rVV10": {"on_each_member's_sign": {"agree": 3, "disagree": 0}, "on_each_pair's_order": {"agree": 0, "disagree": 3}, "mean_difference": -0.253, "mean_absolute_difference_as_percent_of_the_mean_size": 7.6, "mean_absolute_difference_in_changes_between_members_as_percent_of_their_mean_size": 256.4}, "RPBE against r²SCAN+rVV10": {"on_each_member's_sign": {"agree": 3, "disagree": 0}, "on_each_pair's_order": {"agree": 0, "disagree": 3}, "mean_difference": -2.25, "mean_absolute_difference_as_percent_of_the_mean_size": 38.5, "mean_absolute_difference_in_changes_between_members_as_percent_of_their_mean_size": 389.7}}}]}